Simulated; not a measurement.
{"formula": "CrTiV2O6", "space_group": "R3", "property": "electric field gradients and quadrupole couplings", "method": {"name": "r²SCAN+U (U = 1 eV on Cr, 1.4 eV on Ti and 1 eV on V)", "program": "dft", "known_error": "In our tests on 74 crystals, none a known magnet or with a U, 83 quadrupole couplings lay typically 10% from the measured ones, but small ones can be far off, and in four salts with nearly degenerate d orbitals Fe's Mössbauer splittings were mostly 1.6 to 3 times too large."}, "notes": ["The gradients are for atoms at rest. Vzz is the tensor's principal value of largest size. A coupling is the size of eQVzz/h, for the isotope's tabulated quadrupole moment Q (Stone, IAEA, INDC(NDS)-0833, 2021). A site's number counts its element's sites in the structure's order.", "The gradients are those of the magnetic state, whose order, uneven filling of the orbitals or slight distortion can give a site a gradient or an asymmetry that the structure's symmetry forbids. Where it makes a site's atoms differ, the largest is given. An NQR line leaves out the hyperfine field of that order, which would split it.", "The remaining notes are on the crystal's structure and ground state.", "In our tests on oxides, the gap in r²SCAN with a U missed measured ones by 0.5 eV on average, and was about as often too wide as too narrow.", "r²SCAN+U can choose the wrong magnetic order, or give one to a crystal that really has none."], "caution": "The crystal's structure or ground state is in some doubt; see the notes after the results.", "structure": {"cell": {"a": 5.036, "c": 13.861}, "sites": [["Cr", "3a", 0, 0, 0], ["Ti", "3a", 0, 0, 0.4971], ["V", "3a", 0, 0, 0.1991], ["V", "3a", 0, 0, 0.6944], ["O", "9b", 0.0094, 0.6924, 0.5951], ["O", "9b", 0.0195, 0.3731, 0.7651]], "relaxed_in": "r²SCAN+U (U = 1 eV on Cr, 1.4 eV on Ti and 1 eV on V)", "starting_structure": "a calculated one from the Alexandria database"}, "values": {"sites": {"Cr": {"Vzz_1e21_V_per_m2": -0.47, "asymmetry": 0.0, "isotope": "53Cr", "quadrupole_coupling_size_MHz": 1.72, "highest_NQR_line_MHz": 0.859}, "Ti": {"Vzz_1e21_V_per_m2": 0.26, "asymmetry": 0.0, "isotope": "49Ti", "quadrupole_coupling_size_MHz": 1.54, "highest_NQR_line_MHz": 0.33}, "V1": {"Vzz_1e21_V_per_m2": 7.72, "asymmetry": 0.0, "Vzz_axis": "along c", "isotope": "51V", "quadrupole_coupling_size_MHz": 9.7, "highest_NQR_line_MHz": 2.08}, "V2": {"Vzz_1e21_V_per_m2": 0.97, "asymmetry": 0.0, "Vzz_axis": "along c", "isotope": "51V", "quadrupole_coupling_size_MHz": 1.22, "highest_NQR_line_MHz": 0.261}, "O1": {"Vzz_1e21_V_per_m2": -3.8, "asymmetry": 0.73, "isotope": "17O", "quadrupole_coupling_size_MHz": 2.35, "highest_NQR_line_MHz": 0.649}, "O2": {"Vzz_1e21_V_per_m2": -3.4, "asymmetry": 0.51, "isotope": "17O", "quadrupole_coupling_size_MHz": 2.1, "highest_NQR_line_MHz": 0.604}}}, "ground_state": {"method": "r²SCAN+U", "program": "dft", "energy_above_hull_meV_per_atom": 14, "magnetic_order": "antiferromagnetic"}, "notes_on_the_results": {"notes": ["By Löwdin's projections, V1's d orbitals hold 3.30 electrons, and dxy + dx²−y² − (dxz + dyz)/2 − dz² is +0.44, with z along the axis of Vzz; V2's d orbitals hold 3.50 electrons, and dxy + dx²−y² − (dxz + dyz)/2 − dz² is +0.03, with z along the axis of Vzz. These counts move charge from anions to cations, so they compare only between sites with like neighbours, and to about 0.03 electron. A positive imbalance makes Vzz more positive, but uneven p orbitals, which aren't counted, often outweigh it.", "The remaining notes are on the crystal's structure and ground state.", "The crystal's relaxation began in space group P1 with 10 atoms in the primitive cell, and ended within 0.03 Å of the higher symmetry of space group R3.", "Another structure of this formula, one from our own calculations in space group R3 too but with its atoms arranged differently, lies 12 meV per atom below the crystal.", "The electrons with a U may settle in several states, and this is the lowest that a search found in this cell."]}, "run_times": {"this_property": ["r²SCAN+U single point with electric field gradients (20 atoms, 242 k-points, spin-polarised): 24 s on 16 vCPUs (AMD EPYC).", "r²SCAN+U single point (20 atoms, 242 k-points, spin-polarised): 31 s on 16 vCPUs (AMD EPYC).", "Together these used 15 vCPU-minutes."]}}